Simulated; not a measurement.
{"formula": "BaCuO2", "space_group": "Cmcm", "property": "surface energy and band edges", "of": {"face": "(0 1 0)", "termination": "Ba, with 2 O at 0.58 Å beneath it as cut"}, "method": {"name": "r²SCAN on a slab, with HSE06 for the band edges that are marked so", "program": "dft", "known_error": "Magnets with a gap are untested, and on ten faces of other crystals ionisation energies were on average 0.8 eV too low in r²SCAN and 0.4 eV off in HSE06, and up to 1.7 and 1.1 too low."}, "notes": ["The slab was started in the crystal's magnetic order, and no other was tried at the face.", "The band edges are the crystal's own, and leave out the face's states in the gap.", "The moments are sizes, for each element's outermost atoms, however deep those lie. Each is within a sphere whose radius is about 0.4 of its atom's shortest bond, so a change in that bond at the face changes the value by that alone.", "The cut breaks 14.3 Ba–O (2.74 Å) bonds per nm², for the two new faces together.", "The slab's atoms weren't shaken in DFT, so any distortion that orders the orbitals at the face may have been missed. In our tests with a U on six faces whose ions have a choice of orbitals, shaking lowered two surface energies, by 12 and 23%.", "The slab is bare and stoichiometric. A learned potential (PET-OMat) chose its cut and starting positions, from which r²SCAN relaxed it, with its middle held. A reconstruction may have been missed.", "The remaining notes are on the crystal's structure and ground state.", "r²SCAN can choose the wrong magnetic order, or give one to a crystal that really has none."], "caution": "The crystal's structure or ground state is in some doubt; see the notes after the results.", "values": {"surface_energy_J_per_m2": 0.64, "ionisation_energy_eV": 2.77, "electron_affinity_eV": 1.59, "ionisation_energy_hse06_eV": 3.78, "electron_affinity_hse06_eV": 0.69, "gap_at_face_eV": 1.01, "filled_surface_states_above_valence_top_eV": 0.17, "tensile_surface_stress_averaged_over_directions_N_per_m": 0.9, "outer_atoms_move_out_from_slab_middle_A": {"Ba": -0.16}, "moment_within_spheres_of_topmost_atoms_μB": {"Cu": 0.57}, "their_moment_within_spheres_in_the_crystal_μB": {"Cu": 0.57}}, "structure": {"cell": {"a": 5.884, "b": 9.268, "c": 4.752}, "sites": [["Ba", "4c", 0, 0.3487, 0.25], ["Cu", "4a", 0, 0, 0], ["O", "8g", 0.2247, 0.0891, 0.25]], "relaxed_in": "r²SCAN", "starting_structure": "a calculated one from the Alexandria database", "slab": {"atoms": 80, "thickness_A": 23.2, "surface_cell": {"a": 4.75, "b": 11.77, "gamma": 90.0}}}, "ground_state": {"method": "r²SCAN", "program": "dft", "energy_above_hull_meV_per_atom": 21, "magnetic_order": "antiferromagnetic"}, "notes_on_the_results": {"notes": ["The remaining notes are on the crystal's structure and ground state.", "The crystal lies 21 meV per atom above another structure of this formula, one from the Materials Project in space group Cmcm too but with its atoms arranged differently.", "Without a U, the gap in r²SCAN of a compound with moments on an open d shell can be several times too narrow."]}, "run_times": {"this_property": ["The learned potential PET-OMat, first guess at the structure, which DFT may not use (16 atoms): 12 s on 4 vCPUs (AMD EPYC).", "The learned potential PET-OMat, screening and relaxations of candidate slabs, 3 runs (at most 96 atoms): from 51 s (1 face) to 9.7 min (12 faces) on 16 vCPUs, summing to 11 min.", "r²SCAN relaxation in a fixed cell, 8 runs (spin-polarised, cell with vacuum): from 30 s (48 atoms, 8 k-points, 4 steps) to 8.6 min (160 atoms, 6 k-points, 6 steps) on 16 vCPUs (AMD EPYC), summing to 22 min.", "r²SCAN single point, 17 runs (spin-polarised): from 14 s (16 atoms, 120 k-points) to 9.3 min (80 atoms, 40 k-points, cell with vacuum) on 16 vCPUs (AMD EPYC), summing to 30 min.", "r²SCAN single point, 3 runs (16 atoms, spin-polarised): from 21 s (42 k-points) to 24 s (60 k-points) on 4 vCPUs (AMD EPYC), summing to 67 s.", "r²SCAN single point with band energies, 4 runs (spin-polarised, cell with vacuum): from 1.9 min (48 atoms, 20 k-points, bands at 28 k-points) to 12 min (160 atoms, 6 k-points, bands at 14 k-points) on 16 vCPUs (AMD EPYC), summing to 21 min.", "r²SCAN single point with band energies (16 atoms, 32 k-points, bands at 1 k-point, spin-polarised): 17 s on 4 vCPUs (AMD EPYC).", "HSE06 single point with band energies (16 atoms, 32 k-points, bands at 3 k-points, spin-polarised): 32 s on 16 vCPUs (AMD EPYC).", "HSE06 single point, 4 runs (spin-polarised, cell with vacuum): from 1.8 min (32 atoms, 9 k-points) to 21 min (96 atoms, 4 k-points) on 16 vCPUs (AMD EPYC), summing to 32 min.", "Together these used 31 vCPU-hours.", "These runs were for 4 cuts of its faces together."]}}